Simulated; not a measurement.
{"formula": "KNaPtP2", "space_group": "Cmcm", "property": "spin–orbit splittings at the band edges", "method": {"name": "r²SCAN with spin–orbit coupling", "program": "dft", "known_error": "In our tests on 11 semiconductors with no atom heavier than tellurium, r²SCAN's split-off energies were typically 5% under the measured ones (in Carrier and Wei, arXiv:cond-mat/0403409), while its gaps are usually too narrow, and its spin splittings have had only one test against measurement (Sakano et al., arXiv:1205.3005)."}, "notes": ["The bands, and so the gap, were made self-consistent with spin–orbit coupling, with no atom moved.", "The crystal has an inversion, which with time reversal keeps every level twofold, so no band's spins are split.", "Coordinates of k are in the reciprocal axes of the conventional cell."], "caution": "The crystal's structure or ground state is in some doubt; see the notes after the results.", "values": {"r²SCAN_gap_without_the_coupling_eV": 0.43, "r²SCAN_gap_with_the_coupling_eV": 0.39, "valence_top_at": "zone-boundary point k = (0, 1, 0)", "conduction_bottom_at": "Γ", "valence_spin_splitting_meV": 0, "valence_spin_splitting_coefficient_α_eV_Å": 0, "conduction_spin_splitting_meV": 0, "conduction_spin_splitting_coefficient_α_eV_Å": 0}, "structure": {"cell": {"a": 6.27, "b": 12.227, "c": 5.991}, "sites": [["K", "4c", 0, 0.4039, 0.25], ["Na", "4c", 0, 0.7918, 0.25], ["Pt", "4a", 0, 0, 0], ["P", "8g", 0.174, 0.1248, 0.25]], "relaxed_in": "r²SCAN", "starting_structure": "a calculated one, made by putting other elements into a structure from the Materials Project or the Crystallography Open Database and relaxing it with the learned potential PET-OMat"}, "ground_state": {"method": "r²SCAN", "program": "dft", "energy_above_hull_meV_per_atom": 44, "magnetic_order": "none"}, "notes_on_the_results": {"notes": ["Without the coupling, neither edge is a threefold level that lies clear of the other bands, so no split-off energy is given.", "The remaining notes are on the crystal's structure and ground state.", "In r²SCAN, a gap as narrow as this crystal's is often half the real one, or less."]}, "run_times": {"this_property": ["r²SCAN+SOC single point with band energies (10 atoms, 72 k-points, with a search for the band edges over many further k-points): 9 s on 16 vCPUs (AMD EPYC)."]}}